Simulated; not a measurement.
{"formula": "GaHf6N3", "space_group": "P2_1/m", "property": "orbital make-up of the electronic states", "method": {"name": "r²SCAN, with Löwdin's projections of the states", "program": "our DFT code", "known_error": "In our tests on 61 crystals, our DFT code and VASP agreed within 0.05 eV on a centre and 1 point on a share nine times in ten, but another choice of orbitals often changes a share by 10 to 60% of itself, and typically moves a centre by 0.1 eV, or by 0.3 for an early metal's d and 0.7 for a metal's p."}, "notes": ["Our DFT code projects the states on free atoms' orbitals, made orthogonal by Löwdin's method, and our own script averages over energy, so counts and shares are approximate.", "A shell's centre is the mean energy of the middle 80% of its filled states, over all its element's atoms, and its marks are the means around their 10% and 90% points. Its count includes its share of the bonds, so a formally empty shell has one too.", "What a shell has below the lowest energy that is counted, as in the 2s bands of N, O and F, is left out, so its count can be short.", "Energies are from the Fermi level, and states are counted down to −12 eV, or −17 for Ga 4s. A shell may have gaps between its marks, so its centre is a mean and needn't be a level. Weight in a distant band can pull a mark far out, and the centre too.", "Densities of states are of both spins, and are converged to about 5%, except beside narrow peaks and in dips. Those at the Fermi level are averaged over about 0.1 eV, so beside a steep edge they take in its tail.", "The rest of the states lies in shells that aren't named, such as most elements' outer s, or in no orbital, as between the atoms. Most metals' empty p shells aren't projected on, so their neighbours' counts and shares take in part of that weight.", "These states are calculated without spin–orbit coupling, which would split Hf 5d."], "values": {"filled_shells": {"Ga 4s": {"electrons_per_atom": 1.1, "centre_eV": -6.86, "lower_mark_eV": -8.5, "upper_mark_eV": -3.7}, "Ga 4p": {"electrons_per_atom": 2.5, "centre_eV": -2.54, "lower_mark_eV": -5.6, "upper_mark_eV": -0.9}, "Hf 5d": {"electrons_per_atom": 2.7, "centre_eV": -2.67, "lower_mark_eV": -6.3, "upper_mark_eV": -0.4}, "N 2p": {"electrons_per_atom": 4.1, "centre_eV": -5.4, "lower_mark_eV": -6.8, "upper_mark_eV": -3.7}}, "states_at_the_fermi_level_per_eV_per_atom": 0.44, "mean_states_per_eV_per_atom_in_ranges_from_the_fermi_level": {"−1.5 to 0 eV": 0.5, "−0.3 to 0 eV": 0.51, "0 to 0.3 eV": 0.4, "0 to 1.5 eV": 0.4}, "shares_at_the_fermi_level_percent": {"Hf 5d": 80, "Ga 4p": 6, "N 2p": 5, "Ga 4s": 1, "the rest": 8}, "states_at_the_fermi_level_per_eV_per_atom_of_its_element": {"Ga 4s": 0.029, "Ga 4p": 0.27, "Hf 5d": 0.58, "N 2p": 0.074}}, "structure": {"cell": {"a": 10.033, "b": 3.199, "c": 10.057, "beta": 108.67}, "sites": [["Ga", "2e", 0.1136, 0.25, 0.3713], ["Hf", "2e", 0.0451, 0.25, 0.8715], ["Hf", "2e", 0.2574, 0.25, 0.1693], ["Hf", "2e", 0.4507, 0.25, 0.737], ["Hf", "2e", 0.6379, 0.25, 0.5469], ["Hf", "2e", 0.6545, 0.25, 0.0509], ["Hf", "2e", 0.8423, 0.25, 0.3661], ["N", "2e", 0.2351, 0.25, 0.7856], ["N", "2e", 0.4502, 0.25, 0.3561], ["N", "2e", 0.8594, 0.25, 0.9779]], "relaxed_in": "r²SCAN", "starting_structure": "a calculated one from the Alexandria database"}, "ground_state": {"method": "r²SCAN", "program": "our DFT code", "energy_above_hull_meV_per_atom": 104, "magnetic_order": "none"}, "notes_on_the_results": {"notes": ["Within 1.5 eV of the Fermi level the density of states, per eV and atom and averaged over about 0.1 eV, is highest (0.61) at −0.45 eV. It stays above half of that from −2.68 to +0.72 eV, which reaches beyond those 1.5 eV. Within 1.5 eV of the Fermi level it is lowest (0.28) at +0.90 eV."]}, "run_times": {"this_property": ["Our DFT code, r²SCAN single point with density of states (20 atoms, 176 k-points, 1,029-point k-mesh for the density of states): 1.9 min on 16 vCPUs (AMD EPYC)."]}}